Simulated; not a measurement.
{"formula": "Tb(HCO2)3", "space_group": "R3m", "property": "Seebeck coefficient against doping and temperature", "of": {"carriers": "electrons"}, "method": {"name": "Boltzmann equation at a constant relaxation time, on r²SCAN's bands with spin–orbit coupling", "program": "VASP 6.6.1 and BoltzTraP2 26.3.1", "known_error": "In our only tests with gaps over 1 eV in r²SCAN, on three oxides and TiCoSb, whose gaps reach 2.2 eV, it fell short of all 14 measured coefficients, typically by a third."}, "notes": ["The bands are VASP's, with its own PAW files, since our DFT code can't give spin–orbit coupling with the PAW files that we made to hold 4f in the core. So their gap without the coupling can differ from the ground state's.", "BoltzTraP2 interpolated the bands from 161 k-points that symmetry leaves distinct, and misses further points near the edges by about 1 meV.", "Each mass is that of one parabolic band with as many electrons and the same conductivity or Seebeck coefficient.", "The values without an axis are for grains of all orientations side by side.", "While one sign of carrier conducts, the coefficient depends on how the relaxation time changes with energy, and not on its length. The second set of values has scattering in proportion to the density of states, which in doped crystals missed measurements by more, nearly always falling short, and sometimes had the wrong sign.", "Doping only moves the Fermi level in the static crystal's bands, which is crude at 10²¹ per cm³. Phonon drag and polarons are left out, and whether the crystal can be so doped or so heated isn't calculated.", "The remaining notes are on the crystal's structure and ground state.", "Tb is calculated as trivalent, with its 4f electrons held in the core, so their moment and levels are left out. Its PAW file is pslibrary's, regenerated with an added f projector that was set by agreement with VASP.", "Tb's filled 4f level can really lie above the anions' bands, and narrow the gap greatly.", "The gap in r²SCAN is usually too narrow, unless a real 4f level lies inside it."], "caution": "Some of these results are doubtful; see the notes after them.", "values": {"net_doping_per_cm3": [1e+18, 1e+19, 1e+20, 1e+21], "seebeck_coefficient_microvolt_per_K": {"300 K": [-586, -389, -200, -62], "600 K": [-678, -480, -286, -116], "900 K": [-734, -536, -339, -158]}, "seebeck_coefficient_with_scattering_by_density_of_states_microvolt_per_K": {"300 K": [-532, -336, -154, -34], "600 K": [-623, -425, -232, -69], "900 K": [-674, -476, -280, -101]}, "seebeck_coefficient_by_axis_microvolt_per_K": {"a": {"300 K": [-588, -390, -201, -64], "600 K": [-680, -482, -287, -118], "900 K": [-737, -538, -342, -161]}, "c": {"300 K": [-584, -386, -198, -59], "600 K": [-674, -476, -281, -110], "900 K": [-726, -528, -331, -149]}}, "conductivity_over_relaxation_time_1e18_per_ohm_m_s": {"300 K": [0.021, 0.21, 2.1, 19], "600 K": [0.02, 0.2, 1.9, 18], "900 K": [0.018, 0.18, 1.8, 17]}, "conductivity_over_relaxation_time_by_axis_1e18_per_ohm_m_s": {"a": {"300 K": [0.023, 0.23, 2.2, 21], "600 K": [0.021, 0.21, 2.1, 20], "900 K": [0.02, 0.2, 2.0, 18]}, "c": {"300 K": [0.018, 0.18, 1.7, 15], "600 K": [0.016, 0.16, 1.6, 14], "900 K": [0.015, 0.15, 1.4, 13]}}, "fermi_level_above_the_conduction_band_bottom_eV": {"300 K": [-0.11, -0.05, 0.02, 0.16], "600 K": [-0.28, -0.16, -0.03, 0.15], "900 K": [-0.47, -0.29, -0.11, 0.12]}, "conductivity_mass_in_electron_masses": {"300 K": [1.3, 1.3, 1.4, 1.5], "600 K": [1.4, 1.4, 1.4, 1.6], "900 K": [1.6, 1.6, 1.6, 1.7]}, "seebeck_mass_in_electron_masses": {"300 K": [2.1, 2.1, 2.1, 2.1], "600 K": [2.1, 2.1, 2.1, 2.2], "900 K": [2.1, 2.1, 2.1, 2.2]}, "highest_power_factor_over_relaxation_time_1e10_W_per_m_K2_s": {"300 K": 9.2, "600 K": 25, "900 K": 41}, "doping_at_that_power_factor_per_cm3": {"300 K": 2e+20, "600 K": 7e+20, "900 K": 1e+21}, "seebeck_coefficient_at_that_power_factor_microvolt_per_K": {"300 K": -137, "600 K": -140, "900 K": -158}, "gap_of_these_bands_eV": 4.57}, "structure": {"cell": {"a": 10.377, "c": 3.968}, "sites": [["Tb", "3a", 0, 0, 0], ["H", "9b", 0.1614, 0.8386, 0.4752], ["C", "9b", 0.1797, 0.8203, 0.212], ["O", "9b", 0.1317, 0.8683, 0.9836], ["O", "9b", 0.2493, 0.7507, 0.1608]], "relaxed_in": "r²SCAN", "starting_structure": "a calculated one from the Materials Project"}, "ground_state": {"method": "r²SCAN", "program": "our DFT code", "energy_above_hull_meV_per_atom": 128, "magnetic_order_without_4f_moments": "none"}, "notes_on_the_results": {"notes": ["The bands have a gap of 4.57 eV, against a gap of 4.57 eV without spin–orbit coupling. The 4f electrons of Tb are held in the core. That leaves out their moments, which would scatter the carriers, and their levels, which may lie in the gap and trap them.", "Within 0.3 eV of their bottom, the conduction bands have minima at the zone-boundary point k = (0, 1, 0.5) (one valley, shared by 2 bands). Here k is in the reciprocal axes of the conventional cell. Valleys with a barrier of under 15 meV between them count as one.", "The highest power factor is sought among the dopings of 10¹⁷ to 10²¹ per cm³ that give the coefficient the carriers' own sign, and leave the Fermi level within 0.5 eV of the gap. At 900 K it is still rising at one of those limits."]}, "run_times": {"this_property": ["VASP, r²SCAN single point, 2 runs (13 atoms): 36 s (45 k-points, light settings) and 70 s (200 k-points) on 4 vCPUs (AMD EPYC).", "VASP, r²SCAN single point with band energies (13 atoms, 112 k-points, bands at 138 k-points): 4.8 min on 4 vCPUs (AMD EPYC).", "VASP, r²SCAN+SOC single point with band energies, 2 runs (13 atoms, 112 k-points): 6.5 min (bands at 60 k-points) and 12 min (bands at 133 k-points) on 16 vCPUs (AMD EPYC).", "BoltzTraP2, band interpolation and Boltzmann transport (13 atoms, 18 bands, 161 irreducible k-points): 8 s on 4 vCPUs (AMD EPYC).", "BoltzTraP2, band interpolation and search for valleys (13 atoms, 18 bands, 161 irreducible k-points): 4 s on 4 vCPUs (AMD EPYC).", "Together these used 5.4 vCPU-hours."]}}